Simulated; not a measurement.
{"formula": "ZrRh2Pd", "space_group": "P4/mmm", "property": "electric field gradients and quadrupole couplings", "method": {"name": "r²SCAN", "program": "our DFT code", "known_error": "In our tests on 74 crystals, 83 quadrupole couplings of various elements lay typically 10% from the measured ones, and within 25% four times in five, though small ones can be far off."}, "notes": ["The gradients are for atoms at rest. Vzz is the tensor's principal value of largest size. A coupling is the size of eQVzz/h, for the isotope's tabulated quadrupole moment Q (Stone, IAEA, INDC(NDS)-0833, 2021).", "The gradient at Pd is what is left of large parts that cancel. In our repeats of gradients over 0.3 × 10²¹ V/m² that passed our other checks, our DFT code's and VASP's sizes differed by over a quarter at 3 of 36 sites of Pd and 12 of 55 of Pt."], "caution": "Some of these results are doubtful; see the notes after them.", "structure": {"cell": {"a": 3.992, "c": 3.87}, "sites": [["Zr", "1a", 0, 0, 0], ["Rh", "2e", 0, 0.5, 0.5], ["Pd", "1c", 0.5, 0.5, 0]], "relaxed_in": "r²SCAN", "starting_structure": "a calculated one from the Alexandria database"}, "values": {"sites": {"Zr": {"Vzz_1e21_V_per_m2": -0.54, "asymmetry": 0.0, "isotope": "91Zr", "quadrupole_coupling_size_MHz": 2.32, "highest_NQR_line_MHz": 0.695}, "Rh": {"Vzz_1e21_V_per_m2": -4.74, "asymmetry": 0.15}, "Pd": {"Vzz_1e21_V_per_m2": -4.7, "asymmetry": 0.0, "Vzz_axis": "along c", "isotope": "105Pd", "quadrupole_coupling_size_MHz": 75.1, "highest_NQR_line_MHz": 22.5}}}, "ground_state": {"method": "r²SCAN", "program": "our DFT code", "energy_above_hull_meV_per_atom": 43, "magnetic_order": "none"}, "notes_on_the_results": {"notes": ["By Löwdin's projections, Pd's d orbitals hold 9.16 electrons, and dxy + dx²−y² − (dxz + dyz)/2 − dz² is +0.02, with z along the axis of Vzz. These counts move charge from anions to cations, so they compare only between sites with like neighbours, and to about 0.03 electron. A positive imbalance makes Vzz more positive, but uneven p orbitals, which aren't counted, often outweigh it.", "At Zr and Rh, a coarser mesh of k-points may change the gradient by up to a quarter, or by 0.04 × 10²¹ V/m² where it is small."]}, "run_times": {"this_property": ["Our DFT code, r²SCAN single point with electric field gradients (4 atoms, 15,680 k-points): 15 s on 16 vCPUs (AMD EPYC).", "Our DFT code, r²SCAN single point with electric field gradients (4 atoms, 6,300 k-points): 21 s on 4 vCPUs (AMD EPYC).", "Our DFT code, r²SCAN single point (4 atoms, 3,528 k-points): 18 s on 4 vCPUs (AMD EPYC).", "Together these used 6.6 vCPU-minutes."]}}